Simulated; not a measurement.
{"formula": "Ba3SrNb2O9", "space_group": "P-3m1", "property": "Seebeck coefficient against doping and temperature", "of": {"carriers": "electrons"}, "method": {"name": "Boltzmann equation at a constant relaxation time, on r²SCAN's bands with spin–orbit coupling", "program": "The DFT code and BoltzTraP2 26.3.1"}, "notes": ["BoltzTraP2 interpolated the bands from 144 k-points that symmetry leaves distinct, and misses further points near the edges by about 1 meV.", "Each mass is that of one parabolic band with as many electrons and the same conductivity or Seebeck coefficient.", "The values without an axis are for grains of all orientations side by side.", "While one sign of carrier conducts, the coefficient depends on how the relaxation time changes with energy, and not on its length. The second set of values has scattering in proportion to the density of states, which in doped crystals missed measurements by more, nearly always falling short, and sometimes had the wrong sign.", "Doping only moves the Fermi level in the static crystal's bands, which is crude at 10²¹ per cm³. Phonon drag and polarons are left out, and whether the crystal can be so doped or so heated isn't calculated.", "The remaining notes are on the crystal's structure and ground state.", "A real form can lie above another if it is made at high pressure or temperature. DFT can also misrank two forms, as r²SCAN puts rutile above anatase, and hcp Co above bcc.", "In a wide-gap oxide of Ti, V, Nb, Ta, Mo or W, the gap in r²SCAN is typically 0 to 15% below the measured edge of absorption, by our tests."], "caution": "Some of these results are doubtful; see the notes after them.", "values": {"net_doping_per_cm3": [1e+18, 1e+19, 1e+20, 1e+21], "seebeck_coefficient_microvolt_per_K": {"300 K": [-665, -469, -280, -104], "600 K": [-746, -548, -350, -156], "900 K": [-780, -582, -383, -185]}, "seebeck_coefficient_with_scattering_by_density_of_states_microvolt_per_K": {"300 K": [-515, -323, -170, -86], "600 K": [-681, -484, -294, -134], "900 K": [-744, -546, -350, -167]}, "seebeck_coefficient_by_axis_microvolt_per_K": {"a": {"300 K": [-663, -466, -279, -105], "600 K": [-747, -549, -352, -158], "900 K": [-783, -585, -386, -189]}, "c": {"300 K": [-671, -474, -283, -103], "600 K": [-744, -546, -348, -150], "900 K": [-772, -574, -376, -175]}}, "conductivity_over_relaxation_time_1e18_per_ohm_m_s": {"300 K": [0.026, 0.26, 2.6, 27], "600 K": [0.026, 0.26, 2.6, 25], "900 K": [0.024, 0.24, 2.4, 23]}, "conductivity_over_relaxation_time_by_axis_1e18_per_ohm_m_s": {"a": {"300 K": [0.028, 0.28, 2.8, 28], "600 K": [0.027, 0.27, 2.7, 26], "900 K": [0.026, 0.26, 2.5, 25]}, "c": {"300 K": [0.023, 0.23, 2.3, 24], "600 K": [0.023, 0.23, 2.3, 22], "900 K": [0.021, 0.21, 2.1, 20]}}, "fermi_level_above_the_conduction_band_bottom_eV": {"300 K": [-0.11, -0.05, 0.02, 0.11], "600 K": [-0.3, -0.18, -0.06, 0.09], "900 K": [-0.51, -0.33, -0.15, 0.06]}, "conductivity_mass_in_electron_masses": {"300 K": [1.1, 1.1, 1.1, 1.1], "600 K": [1.1, 1.1, 1.1, 1.1], "900 K": [1.2, 1.2, 1.2, 1.2]}, "seebeck_mass_in_electron_masses": {"300 K": [3.8, 3.8, 4.0, 3.8], "600 K": [3.5, 3.5, 3.5, 3.2], "900 K": [3.1, 3.1, 3.0, 2.8]}, "highest_power_factor_over_relaxation_time_1e10_W_per_m_K2_s": {"300 K": 33, "600 K": 61, "900 K": 79}, "doping_at_that_power_factor_per_cm3": {"300 K": 5e+20, "600 K": 8e+20, "900 K": 1e+21}, "seebeck_coefficient_at_that_power_factor_microvolt_per_K": {"300 K": -153, "600 K": -172, "900 K": -185}, "gap_of_these_bands_eV": 3.44}, "structure": {"cell": {"a": 5.958, "c": 7.643}, "sites": [["Ba", "1a", 0, 0, 0], ["Ba", "2d", "1/3", "2/3", 0.2972], ["Sr", "1b", 0, 0, 0.5], ["Nb", "2d", "1/3", "2/3", 0.8322], ["O", "3e", 0.5, 0, 0], ["O", "6i", 0.1771, 0.8229, 0.7023]], "relaxed_in": "r²SCAN", "starting_structure": "a calculated one from the Materials Project"}, "ground_state": {"method": "r²SCAN", "program": "dft", "energy_above_hull_meV_per_atom": 8, "magnetic_order": "none"}, "notes_on_the_results": {"notes": ["The bands have a gap of 3.44 eV, against a gap of 3.46 eV without spin–orbit coupling.", "Within 0.3 eV of their bottom, the conduction bands have minima at Γ (one valley), at Γ (one valley, 0.05 eV higher) and at Γ (one valley, 0.10 eV higher).", "The highest power factor is sought among the dopings of 10¹⁷ to 10²¹ per cm³ that give the coefficient the carriers' own sign, and leave the Fermi level within 0.5 eV of the gap. At 900 K it is still rising at one of those limits.", "The remaining notes are on the crystal's structure and ground state.", "The crystal lies 8 meV per atom above another structure of this formula, a measured one (COD 2020161) in space group P6_3/m."], "on_the_method": {"known_error": "In our only tests with gaps over 1 eV in r²SCAN, on three oxides and TiCoSb, whose gaps reach 2.2 eV, it fell short of all 14 measured coefficients, typically by a third."}}, "run_times": {"this_property": ["r²SCAN+SOC single point with band energies, 2 runs (15 atoms, 36 k-points): 14 s (bands at 31 k-points) and 42 s (bands at 145 k-points) on 16 vCPUs (AMD EPYC).", "BoltzTraP2, band interpolation and Boltzmann transport (15 atoms, 16 bands, 144 irreducible k-points): 5 s on 4 vCPUs (Intel Xeon).", "BoltzTraP2, band interpolation and search for valleys (15 atoms, 16 bands, 144 irreducible k-points): 3 s on 4 vCPUs (Intel Xeon).", "Together these used 15 vCPU-minutes."]}}